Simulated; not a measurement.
{"formula": "Mg5InSn2", "space_group": "Immm", "property": "Mössbauer parameters", "of": {"nucleus": "119Sn"}, "method": {"name": "r²SCAN", "program": "dft", "known_error": "In our tests its isomer shifts missed 27 measured ones by 0.12 mm/s on average, and its splittings were typically a quarter off, and too large for tin(II)."}, "notes": ["The parameters are for atoms at rest. Velocities are for the γ ray of 23.87 keV. The splitting has the sign of eQVzz, for the excited level's tabulated quadrupole moment Q of −132 mb (Stone, IAEA, INDC(NDS)-0833, 2021).", "The isomer shift is against CaSnO₃ or SnO₂, from the density at the nucleus by a straight line that is fitted to the measured shifts of 27 sites. How well it ranks similar crystals hasn't been tested.", "Spin–orbit coupling is left out, which can move the gradients at and beside In and Sn. In our tests it moved some heavy elements' by next to nothing, and Bi's in Bi₂Se₃ by over half.", "Where the asymmetry is near 1, the signs and Vzz's axis say little."], "structure": {"cell": {"a": 3.389, "b": 8.759, "c": 12.813}, "sites": [["Mg", "2a", 0, 0, 0], ["Mg", "8l", 0, 0.2593, 0.376], ["In", "2d", 0.5, 0, 0.5], ["Sn", "4i", 0, 0, 0.2358]], "relaxed_in": "r²SCAN", "starting_structure": "a calculated one from the Alexandria database"}, "values": {"sites": {"Sn": {"isomer_shift_mm_per_s": 2.25, "quadrupole_splitting_mm_per_s": -1.57, "Vzz_1e21_V_per_m2": 17.1, "asymmetry": 0.82, "Vzz_axis": "along a"}}}, "ground_state": {"method": "r²SCAN", "program": "dft", "energy_above_hull_meV_per_atom": 159, "magnetic_order": "none"}, "notes_on_the_results": {"notes": ["By Löwdin's projections, Sn's valence shell holds 1.76 s and 3.74 p electrons, of which the p orbital along the axis of Vzz holds 0.97 electrons, and the two across it 1.38 each on average. These counts move charge from anions to cations, so they compare only between sites with like neighbours, and to about 0.03 electron. In our tests such counts followed large changes of a gradient, but not always those of about 10%. In a few test crystals an s electron was worth about +3.6 mm/s of shift, and a p electron −0.4."]}, "run_times": {"this_property": ["r²SCAN single point with electric field gradients, 2 runs (8 atoms): 11 s (1,080 k-points) and 17 s (2,160 k-points) on 16 vCPUs (AMD EPYC).", "r²SCAN single point (8 atoms, 540 k-points): 25 s on 4 vCPUs (Intel Xeon).", "Together these used 9.1 vCPU-minutes."]}}